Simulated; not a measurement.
{"formula": "Mn4FeRh5", "space_group": "P4/mmm", "property": "plasma frequency and Fermi velocity", "method": {"name": "r²SCAN", "program": "The DFT code and BoltzTraP2 26.3.1", "known_error": "In our tests on 28 metals, its plasma frequencies missed the measured ones by 13% in the median and were mostly too high, most of all in the magnets Fe and FeSn, at 1.7 and 2.6 times the measured."}, "notes": ["BoltzTraP2 interpolated the bands from 6262 irreducible k-points. The sums over the Fermi surface are at 300 K, without spin–orbit coupling. The plasma frequency is Drude's, unscreened. All electrons are taken to have one mean free path λ, which isn't calculated. Correlations that make electrons heavier are left out.", "These are the figures of the magnetic order that is given, and can change much with that order.", "The remaining notes are on the crystal's structure and ground state.", "r²SCAN puts the magnetic metals Cr, Fe and Co too low in energy beside many of their compounds, so one that has been made can seem unstable, most of all where that element is among its competing phases.", "r²SCAN can give a metal moments that are too large, or that the real one lacks, and can choose the wrong order.", "r²SCAN's large moments on Mn made several metals' volumes over 5% too large in our tests."], "caution": "The crystal's structure or ground state is in some doubt; see the notes after the results.", "structure": {"cell": {"a": 3.021, "c": 15.129}, "sites": [["Mn", "2g", 0, 0, 0.2005], ["Mn", "2g", 0, 0, 0.4], ["Fe", "1a", 0, 0, 0], ["Rh", "1d", 0.5, 0.5, 0.5], ["Rh", "2h", 0.5, 0.5, 0.0961], ["Rh", "2h", 0.5, 0.5, 0.3005]], "relaxed_in": "r²SCAN", "starting_structure": "a guess, made by putting other elements into another crystal's structure, and relaxing or resizing it with learned potentials"}, "values": {"plasma_frequency_eV": 4.69, "rms_fermi_velocity_1e5_m_per_s": 4.35, "resistivity_times_mean_free_path_1e-16_ohm_m2": 12.0, "lowest_plasma_frequency_eV": 4.35, "highest_plasma_frequency_eV": 4.85, "resistivity_times_mean_free_path_along_best_axis_1e-16_ohm_m2": 10.7, "resistivity_times_mean_free_path_along_worst_axis_1e-16_ohm_m2": 15.4, "spin_polarisation_of_current_percent": 44}, "ground_state": {"method": "r²SCAN", "program": "dft", "energy_above_hull_meV_per_atom": 6, "magnetic_order": "ferromagnetic"}, "notes_on_the_results": {"notes": ["The plasma frequency is 4.85 eV in the ab plane and 4.35 along c, with a root mean square of 4.69.", "The resistivity times λ is 10.7 × 10⁻¹⁶ Ω m² in the ab plane and 15.4 along c, with a harmonic mean of 12.0.", "The mean plasma frequency is 3.97 eV for the majority spin and 2.49 eV for the minority spin, which add in squares. In these sums the two spins have 0.52 and 0.10 states per eV and atom, with root-mean-square velocities of 4.01 and 5.82 × 10⁵ m/s. With one relaxation time, the current's spin polarisation is 44%, in favour of the majority spin.", "The remaining notes are on the crystal's structure and ground state.", "The ground state leaves out spin–orbit coupling, which is strong on Rh, and can change or remove the moments, and with them the order and any gap."]}, "run_times": {"this_property": ["r²SCAN single point with band energies, 36 runs (10 atoms, 676 k-points, spin-polarised): from 10 s (bands at 70 k-points) to 61 s (bands at 368 k-points) on 16 vCPUs, summing to 17 min.", "BoltzTraP2, band interpolation and Boltzmann transport, 5 runs (10 atoms, 20 bands): from 15 s (70 irreducible k-points) to 86 s (2,480 irreducible k-points) on 4 vCPUs (AMD EPYC), summing to 2.8 min.", "BoltzTraP2, band interpolation and Boltzmann transport (10 atoms, 20 bands, 6,262 irreducible k-points): 3.4 min on 32 vCPUs (Intel Xeon).", "Together these used 6.4 vCPU-hours."]}}